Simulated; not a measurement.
{"formula": "Sr2VN3", "space_group": "C2/c", "property": "point defect", "of": {"defect": "Sr vacancy", "site": ["Sr", "8f", 0.2464, 0.1973, 0.8539]}, "method": {"name": "HSE06 supercell at one k-point, with the atoms held where r²SCAN left them after a search in PBEsol, and corrected for its size", "program": "VASP 6.6.1, with our DFT code for the band gap and the permittivities, and pydefect 0.10.1 for the correction", "known_error": "This sort of defect wasn't checked systematically, but donors' levels deeper than 0.1 eV were 0.3 eV from measured ones on average, and anion vacancies' 0.5 eV."}, "notes": ["Only the nearest neighbours are listed, so longer bonds may be left out.", "The remaining notes are on the crystal's structure and ground state.", "The gap in r²SCAN is typically 20 to 30% too narrow, by our tests."], "caution": "Some of these results are doubtful; see the notes after them.", "structure": {"cell": {"a": 5.703, "b": 10.987, "c": 12.296, "beta": 90.75}, "sites": [["Sr", "8f", 0.2456, 0.1109, 0.4228], ["Sr", "8f", 0.2464, 0.1973, 0.8539], ["V", "8f", 0.2449, 0.4978, 0.3359], ["N", "4e", 0, 0.0237, 0.25], ["N", "4e", 0, 0.5516, 0.25], ["N", "8f", 0.2239, 0.3399, 0.3666], ["N", "8f", 0.2394, 0.0894, 0.0467]], "relaxed_in": "r²SCAN", "starting_structure": "a calculated one from the Materials Project"}, "values": {"host_band_gap_eV": 2.54, "stable_charges": null, "transition_levels": [{"charges": "+1/-2", "above_valence_band_eV": null, "below_conduction_band_eV": null}]}, "ground_state": {"method": "r²SCAN", "program": "our DFT code", "energy_above_hull_meV_per_atom": 0, "magnetic_order": "none"}, "notes_on_the_results": {"notes": ["Charges from +4 to −2 were calculated, in a supercell of 72 atoms whose images lie 10.2 Å apart. There, at one mean-value k-point, away from Γ, VASP relaxed 35 defect structures with PBEsol, and then, with r²SCAN, the best at each charge that the defect held. A relaxation stops, often at its first step in the second functional, once it is predicted to gain under 4 meV more in the first or 8 meV in the second, and that gain is counted. One that runs out of steps may have up to 50 meV left. The size correction (after Kumagai and Oba) uses a static permittivity of 15 to 25 by axis. Of two sites it is on the one that is lowest at a charge of −2, by 0.82 eV in PBEsol. Its other charges were started only there, and on another site its levels may differ.", "VASP then ran HSE06 on five of the defect's structures and on the perfect cell, with the atoms held. Those are the states that were stable in r²SCAN or might become so, and the hybrid hasn't tested any other charge. The valence-band top is the perfect cell's highest level, moved by r²SCAN's step from its k-point to the true top, and the gap of 2.5 eV is HSE06's by our DFT code.", "The study in r²SCAN has these doubts. The closed shell at a charge of 0 came out unstable beside a stable open one, from whose structure it wasn't started. So a lower form or spin of it may have been missed, and its energy and levels aren't settled. Whether a charge more positive than −1 is stable isn't known, since that turns on an energy that this method can't give. The hybrid ran only on its structures, so a level beside a charge of 0 isn't settled here either.", "At a charge of +2 it was run only without spin, between two states that have spin. So a lower state there may have been missed, and the level that skips it isn't settled.", "A charge of +3 isn't counted, since its last carriers are probably the band's own, which only so small a cell holds near the defect.", "A carrier is widely spread in the hybrid. In so small a cell its exchange with itself and the size correction then make its level too deep, so that isn't settled.", "As the Fermi level rises through the gap, the defect's charge seems to go from +3 to +1, then −2. (+3/+1) isn't settled, and came out 0.27 eV above the valence-band top and 2.27 eV below the conduction-band bottom. It takes more than one electron at once, but there the charge +2 lies 0.01 eV higher, so near that a negative U isn't shown. (+1/−2) isn't settled: at a charge of −1, the search for a trapped hole found only one that has at most a quarter of its orbital on any one atom, and whose depth this method can't give. Such a carrier can still be a small polaron that one atom shares with its neighbours. By r²SCAN or r²SCAN+rVV10, with the self-interaction taken out, most that we examined had over two thirds of their orbital on seven atoms. Whatever that state's energy, the charges 0 and −2 cross 0.39 eV above the valence-band top and 2.14 eV below the conduction-band bottom. The charge of +1 may not be stable at all, since the state at a charge of −1 may lie lower.", "Counting from the valence-band top, the study from r²SCAN's energies, in the same gap, has (+2/+1) at 0.28 eV; (+1/−2) unsettled at 0.59 eV. Not all of that study's levels are settled.", "At a charge of −2, its 6 nearest N (at first 2.64 to 3.07 Å away) move by up to 0.4 Å outwards, and its nearest V (at first 3.17 Å away) moves about 0.05 Å inwards. At a charge of +1, with one unpaired electron and 65% of the atoms' spin on two N, one N atom nearby moves 2.0 Å, and then has 1 N at 1.31 Å. At a charge of +3, with one unpaired electron and 60% of the atoms' spin on four N and one V, one N atom nearby moves 2.0 Å, and then has 1 N at 1.26 Å.", "At a charge of +2, HSE06 leaves a force of 1.9 eV/Å, net of any in the perfect cell, on an atom of a localised state that misses being stable by 0.01 eV, so that state might gain up to some tenths of an eV by relaxing. At a charge of +3 a carrier has a wide orbital, which in so small a cell gains up to 0.11 eV too much by exchange with itself, so it may be bound that much less.", "At a charge of 0 or above, the vacancy's holes can bond the anions around it in many ways. So further starting structures brought those anions together, or moved one towards the empty site. The most promising new structures, if any, were also relaxed in r²SCAN, and count where it finds them clearly lower. A still lower one isn't ruled out. That near the valence-band top, and at so high a charge, (+3/+1) may not lie in the gap at all, given the error of the correction for the cell's size.", "These further numbers aren't settled. By HSE06's own states, at +3, +2, +1, 0 and −2, (+1/−2) lies 0.60 eV above the valence-band top.", "HSE06 often makes so wide a gap too narrow, by a few tenths of an eV or, in the widest, by over 2 eV, so levels may lie further from one edge or both than is given, and one just inside the true gap may be missed."]}, "run_times": {"this_property": ["Our DFT code, r²SCAN single point (24 atoms, 30 k-points): 16 s on 4 vCPUs (AMD EPYC).", "Our DFT code, HSE06 single point with band energies (24 atoms, 30 k-points, bands at 5 k-points): 4.6 min on 16 vCPUs (AMD EPYC).", "Our DFT code, r²SCAN single point with band energies (24 atoms, 75 k-points, bands at 4 k-points): 12 s on 16 vCPUs (AMD EPYC).", "Our DFT code, r²SCAN DFPT Γ-point phonons, permittivity and Born charges with their ground state (24 atoms, 48 k-points, further k-points of its own for the field's response): 99 s on 16 vCPUs (AMD EPYC).", "pydefect, finite-size charge corrections, 44 runs: 2 to 9 s each on 4 vCPUs, summing to 1.9 min.", "Its runs, timed or not, include those on the perfect crystal, and the semilocal search for the defect's structures."]}}